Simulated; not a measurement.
{"formula": "VCo9Al2", "space_group": "P4/mmm", "property": "electric field gradients and quadrupole couplings", "method": {"name": "r²SCAN", "program": "dft", "known_error": "In our tests on 74 crystals, none a known magnet or with a U, 83 quadrupole couplings lay typically 10% from the measured ones, but small ones can be far off, and in four salts with nearly degenerate d orbitals Fe's Mössbauer splittings were mostly 1.6 to 3 times too large."}, "notes": ["The gradients are for atoms at rest. Vzz is the tensor's principal value of largest size. A coupling is the size of eQVzz/h, for the isotope's tabulated quadrupole moment Q (Stone, IAEA, INDC(NDS)-0833, 2021). A site's number counts its element's sites in the structure's order.", "The gradients are those of the magnetic state, whose order, uneven filling of the orbitals or slight distortion can give a site a gradient or an asymmetry that the structure's symmetry forbids. Where it makes a site's atoms differ, the largest is given. An NQR line leaves out the hyperfine field of that order, which would split it.", "The remaining notes are on the crystal's structure and ground state.", "r²SCAN puts the magnetic metals Cr, Fe and Co too low in energy beside many of their compounds, so one that has been made can seem unstable, most of all where that element is among its competing phases.", "r²SCAN can give a metal moments that are too large, or that the real one lacks, and can choose the wrong order."], "caution": "Some of these results are doubtful; see the notes after them.", "values": {"sites": {"V": {"Vzz_1e21_V_per_m2": 0.19, "asymmetry": 0.0, "isotope": "51V", "quadrupole_coupling_size_MHz": 0.244, "highest_NQR_line_MHz": 0.052}, "Co1": {"Vzz_1e21_V_per_m2": -1.9, "asymmetry": 0.0, "isotope": "59Co", "quadrupole_coupling_size_MHz": 19.3, "highest_NQR_line_MHz": 4.13}, "Co2": {"Vzz_1e21_V_per_m2": 3.51, "asymmetry": 0.06, "isotope": "59Co", "quadrupole_coupling_size_MHz": 35.6, "highest_NQR_line_MHz": 7.64}, "Co3": {"Vzz_1e21_V_per_m2": 3.91, "asymmetry": 0.0, "isotope": "59Co", "quadrupole_coupling_size_MHz": 39.7, "highest_NQR_line_MHz": 8.51}, "Co4": {"Vzz_1e21_V_per_m2": 0.76, "asymmetry": 0.51, "isotope": "59Co", "quadrupole_coupling_size_MHz": 7.69, "highest_NQR_line_MHz": 1.6}, "Al": {"Vzz_1e21_V_per_m2": -0.03}}}, "structure": {"cell": {"a": 3.567, "c": 10.697}, "sites": [["V", "1a", 0, 0, 0], ["Co", "1c", 0.5, 0.5, 0], ["Co", "2e", 0, 0.5, 0.5], ["Co", "2h", 0.5, 0.5, 0.3307], ["Co", "4i", 0, 0.5, 0.1631], ["Al", "2g", 0, 0, 0.332]], "relaxed_in": "r²SCAN", "starting_structure": "a guess, made by putting other elements into another crystal's structure, and relaxing or resizing it with learned potentials"}, "ground_state": {"method": "r²SCAN", "program": "dft", "energy_above_hull_meV_per_atom": 120, "magnetic_order": "ferrimagnetic"}, "notes_on_the_results": {"notes": ["By Löwdin's projections, Al's p orbital along the axis of Vzz holds 0.92 electrons, and the two across it 0.89 each on average. These counts move charge from anions to cations, so they compare only between sites with like neighbours, and to about 0.03 electron. In our tests an imbalance of under 0.2 electron followed the gradient poorly.", "At V, Co1, Co2, Co3 and Co4, a coarser mesh of k-points may change the gradient by up to a quarter, or by 0.04 × 10²¹ V/m² where it is small.", "At Al the asymmetry comes out as 0.00, with Vzz along c, and 27Al's coupling and highest NQR line as 0.101 and 0.03 MHz. Only Vzz is given as a value, and it shows only that the gradient is near zero, since in a metal so small a one may be mostly the k-mesh's noise."]}, "run_times": {"this_property": ["r²SCAN single point with electric field gradients, 2 runs (12 atoms, spin-polarised): 31 s (726 k-points) and 63 s (1,296 k-points) on 16 vCPUs (AMD EPYC).", "r²SCAN single point (12 atoms, 726 k-points, spin-polarised): 50 s on 16 vCPUs (AMD EPYC).", "Together these used 38 vCPU-minutes."]}}